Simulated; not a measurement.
{"formula": "BaZrO3", "space_group": "I4/mcm", "property": "point defect", "of": {"defect": "interstitial Ba"}, "method": {"name": "HSE06 supercell at one k-point, with the atoms held where r²SCAN left them after a search in PBEsol, and corrected for its size", "program": "VASP 6.6.1, with our DFT code for the band gap and the permittivities, and pydefect 0.10.1 for the correction", "known_error": "This sort of defect wasn't checked systematically, but donors' levels deeper than 0.1 eV were 0.3 eV from measured ones on average, and anion vacancies' 0.5 eV."}, "notes": ["Charges from +2 to 0 were calculated, in a supercell of 60 atoms whose images lie 10.3 Å apart. There, at one mean-value k-point, away from Γ, VASP relaxed seven defect structures with PBEsol, and then, with r²SCAN, the best at each charge that the defect held. A relaxation stops, often at its first step in the second functional, once it is predicted to gain under 4 meV more in the first or 8 meV in the second, and that gain is counted. One that runs out of steps may have up to 50 meV left. The size correction (after Kumagai and Oba) uses a static permittivity of 53.", "Only its likeliest places were calculated, so a lower one may have been missed. Only the nearest neighbours are listed, so longer bonds may be left out.", "The remaining notes are on the crystal's structure and ground state.", "The gap in r²SCAN is typically 20 to 30% too narrow, by our tests."], "caution": "Some of these results are doubtful; see the notes after them.", "values": {"host_band_gap_eV": 4.7, "stable_charges": null, "transition_levels": [{"charges": "+2/0", "above_valence_band_eV": null, "below_conduction_band_eV": null}]}, "structure": {"cell": {"a": 5.946, "c": 8.412}, "sites": [["Ba", "4b", 0, 0.5, 0.25], ["Zr", "4c", 0, 0, 0], ["O", "4a", 0, 0, 0.25], ["O", "8h", 0.2429, 0.7429, 0]], "relaxed_in": "r²SCAN", "starting_structure": "a calculated one from the Materials Project"}, "ground_state": {"method": "r²SCAN", "program": "our DFT code", "energy_above_hull_meV_per_atom": 0, "magnetic_order": "none"}, "notes_on_the_results": {"notes": ["VASP then ran HSE06 on two of the defect's structures and on the perfect cell, with the atoms held. Those are the states that were stable in r²SCAN or might become so, and the hybrid hasn't tested any other charge. The valence-band top is the perfect cell's highest level, moved by r²SCAN's step from its k-point to the true top, and the gap of 4.7 eV is HSE06's by our DFT code.", "As the Fermi level rises through the gap, the defect's charge seems to go from +2 to 0. (+2/0) isn't settled: at a charge of +1, the search for a trapped electron found only one that has at most a quarter of its orbital on any one atom, and whose depth this method can't give. Such a carrier can still be a small polaron that one atom shares with its neighbours. By r²SCAN or r²SCAN+rVV10, with the self-interaction taken out, most that we examined had over two thirds of their orbital on seven atoms. Whatever that state's energy, the charges +2 and 0 cross 4.47 eV above the valence-band top and 0.23 eV below the conduction-band bottom. The charge of 0 may not be stable at all, since the state at a charge of +1 may lie lower. No negative state was found to be stable in the gap.", "Counting from the valence-band top, the study from r²SCAN's energies, in the same gap, has (+2/0) unsettled at 4.40 eV. Not all of that study's levels are settled.", "At a charge of +2, it has 4 O at 2.45 Å and 1 Ba at 2.73 Å, and one Ba atom has moved 1.4 Å away from it. At a charge of 0, it has 4 O at 2.47 to 2.49 Å and 1 Ba at 2.79 Å, and one Ba atom has moved 1.1 Å away from it.", "No run was made at a negative charge, since the search stops where PBEsol shows no level of the defect's own for more electrons, so such a state isn't ruled out.", "HSE06 often makes so wide a gap too narrow, by a few tenths of an eV or, in the widest, by over 2 eV, so levels may lie further from one edge or both than is given, and one just inside the true gap may be missed."]}, "run_times": {"this_property": ["Our DFT code, r²SCAN single point, 2 runs (10 atoms): 7 s (75 k-points) and 11 s (245 k-points) on 4 vCPUs (AMD EPYC).", "Our DFT code, HSE06 single point (10 atoms, 75 k-points): 12 s on 16 vCPUs (AMD EPYC).", "Our DFT code, r²SCAN single point with band energies (10 atoms, 5×5×5 k-mesh, bands at 4 k-points): 5 s on 4 vCPUs (AMD EPYC).", "Our DFT code, r²SCAN DFPT Γ-point phonons, permittivity and Born charges with their ground state (10 atoms, 75 k-points, further k-points of its own for the field's response): 11 s on 16 vCPUs (AMD EPYC).", "pydefect, finite-size charge corrections, 14 runs: 1 to 4 s each on 4 vCPUs, summing to 36 s.", "Its runs, timed or not, include those on the perfect crystal, and the semilocal search for the defect's structures."]}}